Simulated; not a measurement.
{"material": "amorphous Zr₄₄Ge₃₇Hf₁₉ oxide", "nominal_atomic_percent": {"Ge": 12.33, "Hf": 6.33, "O": 66.67, "Zr": 14.67}, "how_its_cells_were_made": "The learned potential PET-MAD-S 1.6 cooled 6 melts of about 100 atoms (starting temperature 3700 to 4300 K) at 80 to 95 K/ps, with its pressure corrected to DFT's, to 45% of their starting temperature, and then to 300 K in a few ps. VASP, in r²SCAN+rVV10 without spin, then relaxed each glass's atoms and volume at 0 K. Springs kept the hot anions from pairing. So fast a quench leaves more disorder than a real glass has, and the composition may really crystallise or unmix.", "cell": "Number 2 of 6. One cell's values scatter about the glass's.", "atoms_in_the_cell": {"Ge": 12, "Hf": 7, "O": 66, "Zr": 14}, "structure": {"method": "A learned potential's quench, last relaxed in r²SCAN+rVV10 by our DFT code.", "cubic_cell_side_angstrom": 10.908, "positions_angstrom": {"Ge": [[5.45, 5.93, 3.01], [7.58, 6.7, 0.93], [1.39, 0.78, 2.78], [9.07, 3.76, 8.91], [0.39, 1.37, 5.58], [9.82, 9.01, 6.81], [5.8, 0.28, 9.13], [3.31, 5.04, 0.94], [5.07, 8.43, 10.53], [6.55, 6.76, 5.75], [0.48, 10.45, 9.2], [2.91, 5.76, 6.0]], "Hf": [[5.88, 3.76, 7.32], [6.08, 3.48, 10.67], [8.41, 8.87, 9.77], [2.86, 4.31, 8.68], [6.58, 0.44, 1.37], [4.13, 10.04, 3.78], [1.24, 8.22, 2.5]], "O": [[9.57, 5.66, 5.7], [5.47, 10.13, 10.64], [0.77, 6.77, 9.13], [6.33, 4.4, 3.16], [10.77, 7.83, 5.99], [5.54, 1.44, 2.83], [1.12, 7.42, 0.68], [5.99, 1.55, 7.78], [8.56, 6.11, 2.37], [10.13, 8.58, 2.95], [7.8, 7.56, 4.71], [5.52, 9.02, 5.04], [1.83, 9.43, 8.9], [8.22, 2.78, 3.8], [0.42, 3.04, 4.96], [1.04, 0.99, 9.93], [10.01, 4.16, 0.83], [4.81, 2.66, 5.77], [9.97, 4.54, 3.55], [1.0, 10.23, 1.81], [3.14, 2.45, 8.31], [9.2, 7.93, 8.09], [4.93, 4.11, 9.13], [1.09, 4.06, 9.86], [5.81, 9.84, 2.61], [1.7, 1.09, 6.61], [4.24, 8.05, 8.98], [8.15, 10.78, 2.79], [0.3, 0.38, 4.14], [9.05, 7.39, 0.18], [4.43, 10.57, 8.15], [6.69, 7.69, 10.42], [5.17, 6.4, 4.67], [3.86, 5.95, 2.32], [1.62, 4.84, 1.41], [0.73, 6.47, 3.42], [10.06, 1.23, 1.32], [10.24, 9.67, 10.33], [3.02, 0.7, 3.29], [7.34, 10.38, 8.55], [9.65, 1.57, 6.17], [3.68, 10.41, 5.74], [7.21, 5.02, 0.51], [5.91, 1.47, 10.44], [6.95, 5.17, 6.32], [4.09, 4.96, 7.04], [1.57, 5.26, 7.15], [6.24, 7.17, 2.03], [9.58, 2.32, 9.68], [6.1, 7.7, 7.12], [8.58, 9.87, 5.91], [7.37, 2.48, 1.18], [3.66, 8.22, 0.6], [9.55, 5.42, 9.33], [2.86, 8.65, 3.44], [2.59, 4.86, 4.56], [9.92, 3.98, 7.39], [4.37, 3.69, 0.8], [7.49, 2.78, 6.24], [6.74, 0.52, 5.15], [10.39, 10.43, 7.72], [1.25, 2.44, 2.18], [3.05, 7.47, 6.29], [3.12, 5.76, 10.24], [7.33, 3.7, 8.89], [7.99, 10.15, 0.39]], "Zr": [[9.29, 3.61, 5.4], [0.22, 2.44, 0.11], [2.36, 7.82, 9.91], [0.12, 5.72, 10.81], [7.81, 0.79, 6.79], [7.24, 9.6, 4.2], [3.72, 1.22, 6.87], [10.54, 6.06, 7.5], [6.22, 2.49, 4.25], [9.68, 6.74, 3.96], [1.09, 4.32, 3.37], [9.7, 10.27, 1.56], [8.39, 3.95, 2.11], [4.41, 8.79, 6.9]]}}, "density": {"method": "The volume that VASP's r²SCAN+rVV10 gave after the learned potential's quench.", "known_error": "It was 4% from the measured density (root mean square) in 45 oxide glasses and dense films.", "g_per_cm3": 5.7}, "thermal_conductivity": {"method": "Calculated by the harmonic theory of Allen and Feldman, in r²SCAN+rVV10 without spin, by our plane-wave PAW DFT code. That relaxed the cell's atoms again at its volume, to 0.003 eV/Å, and found its force constants by perturbation theory, at 500 eV and Γ. They were interpolated to 4×4×4 wavevectors, with the long-ranged forces of the Born charges. A mode's diffusivity sums its couplings to the others by the heat flux, and we gave that sum's delta function a Gaussian's standard deviation of 1.2 meV, which is four spacings of the lower half of the modes. The modes have Bose–Einstein statistics, and the structure is frozen at every temperature. Anharmonicity, the long free paths of sound waves, any electrons' heat and a film's interfaces are left out.", "known_error": "It usually reads low, and it failed its check on films. For about 55 bulk oxide glasses at room temperature, it gave a median 0.8 of the measured value, and 0.65 to 1.1 for eight in ten. About a quarter of those were measured as diffusivities, which we multiplied by our own heat capacities. For 19 oxide and nitride films the median was 0.8 too, but that range was 0.5 to 1.6, and it predicted the changes between one laboratory's films no better than assuming none. In–Zn and In–Ga–Zn oxides read 0.45 to 0.75, and no oxide of Hf or Zr could be checked. Other temperatures are nearly unchecked, and the cold values can be much lower still, as Si₃N₄'s was at 100 K.", "at_300_k_w_per_m_k": 0.772, "along_x_y_and_z_at_300_k_w_per_m_k": [0.703, 0.822, 0.792], "by_temperature_w_per_m_k": {"100 K": 0.385, "150 K": 0.532, "200 K": 0.639, "250 K": 0.716, "300 K": 0.772, "400 K": 0.844, "500 K": 0.885, "600 K": 0.91}}, "dielectric_response": {"method": "Perturbation theory in r²SCAN+rVV10 by our DFT code, on a shifted 2×2×2 mesh, with the ions' part from the harmonic modes at Γ. One soft mode can dominate that part in a cell.", "known_error": "These weren't themselves checked against measurements. In 356 oxide cells both constants were a median 2% above those of a method in VASP, whose static constant erred by about 25% against measured oxides. That one was 1.6 to 1.8 times too high for five of nine films with much La or Zr, and only 0.4 to 0.6 of the four highest measured constants, those of Nb₂O₅, SrTa₂O₆, LaLuO₃ and a bismuth borate.", "electronic_dielectric_constant": 3.9, "static_dielectric_constant": 14.6, "mean_born_charges_e": {"Ge": 3.59, "Hf": 4.95, "O": -2.24, "Zr": 4.99}}, "run_times": ["r²SCAN+rVV10 relaxation, perturbation theory with a field and Allen–Feldman sums in our DFT code (99 atoms): 722 s on 16 vCPUs (AMD EPYC)."]}